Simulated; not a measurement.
{"formula": "TlNpCl6", "space_group": "P-31c", "property": "effective masses", "method": {"name": "r²SCAN+rVV10 without spin–orbit coupling or phonons, as the bare bands' conductivity masses, averaged over each edge's carriers at 300 K", "program": "The DFT code and BoltzTraP2 26.3.1", "known_error": "We have no test on magnets or on bands as narrow as its electrons', whose masses depend strongly on the functional, and whose real carriers often hop as small polarons."}, "notes": ["A carrier's mass is the harmonic mean over directions.", "The distance to the next band is the least at one k-point, among the states within 0.1 eV of the edge.", "A density-of-states mass is that of one band with both spins which would hold as many carriers.", "The moments are held in their order, which a real crystal may have lost at 300 K. Another order, even of nearly the same energy, can halve or double a heavy mass.", "In reality an actinide's 5f bands are much changed by spin–orbit coupling and by correlation, which are left out, so the figures for any edge that is made of them are only a rough guide.", "Coordinates of k are in the reciprocal axes of the conventional cell.", "The remaining notes are on the crystal's structure and ground state.", "A partly filled 5f shell has several states in r²SCAN, and a calculation can end in one that is up to 0.1 eV per atom above the lowest, with another gap and another ranking of the magnetic orders.", "The ground state's moments on neptunium are the spins alone, without the orbital moments that spin–orbit coupling brings. The real moments on neptunium, and their order, may be quite different, or they may vanish.", "r²SCAN puts the filled 5f levels of neptunium too high and the empty ones too low, so the real gap may be much wider than r²SCAN's, as it was by 1.5 to 2 eV in our tests of three dioxides.", "The ground state's two gaps alone don't show whether spin–orbit coupling has inverted the bands.", "With spin–orbit coupling a gap in r²SCAN+rVV10 is usually too narrow, unless the bands are inverted, so it needn't be nearer the real one than the gap without.", "r²SCAN+rVV10 can choose the wrong magnetic order, or give one to a crystal that really has none."], "caution": "Some of these results are doubtful; see the notes after them.", "values": {"electron_mass_mₑ": 6.7, "electron_masses_by_direction_mₑ": {"in the ab plane": 6.3, "along c": 7.8}, "electron_density_of_states_mass_mₑ": 7.5, "effective_density_of_conduction_states_at_300_K_per_cm3": 5.2e+20, "conduction_bottom_at": "near k = (0.62, −0.25, 0.47)", "distance_to_the_next_conduction_band_of_its_spin_eV": 0.0, "distance_to_the_conduction_bottom_of_the_other_spin_eV": 0.75, "hole_mass_mₑ": 1.9, "hole_masses_by_direction_mₑ": {"in the ab plane": 2.1, "along c": 1.6}, "hole_density_of_states_mass_mₑ": 1.1, "effective_density_of_valence_states_at_300_K_per_cm3": 3.1e+19, "valence_top_at": "Γ", "distance_to_the_next_valence_band_of_its_spin_eV": 0.11, "distance_to_the_valence_top_of_the_other_spin_eV": 0.66}, "structure": {"cell": {"a": 6.726, "c": 12.603}, "sites": [["Tl", "2c", "1/3", "2/3", 0.25], ["Np", "2b", 0, 0, 0], ["Cl", "12i", 0.0642, 0.332, 0.6161]], "relaxed_in": "r²SCAN+rVV10", "starting_structure": "a calculated one from the Alexandria database"}, "ground_state": {"method": "r²SCAN+rVV10", "program": "dft", "energy_above_hull_meV_per_atom": 57, "magnetic_order": "ferromagnetic", "kind_of_order_is_decided_in_this_method": false}, "notes_on_the_results": {"notes": ["Spin–orbit coupling, which is left out, takes much of r²SCAN+rVV10's gap, so the real masses may be far from these, and even several times lighter.", "The gap of these bands, 0.75 eV, is well under HSE06's, 1.93, so their edges may be other states than the real ones, or have other shapes.", "The remaining notes are on the crystal's structure and ground state.", "The magnetic order is undecided, since the lowest states are too close to rank with confidence.", "The gap depends on the order: in r²SCAN+rVV10 and on the same k-points, another state, with opposed spins and no net moment, has a gap that is 0.09 eV wider."]}, "run_times": {"this_property": ["r²SCAN+rVV10 single point with band energies, 7 runs (16 atoms, 96 k-points, spin-polarised): from 48 s (bands at 40 k-points) to 2.8 min (bands at 320 k-points) on 16 vCPUs, summing to 9.8 min.", "BoltzTraP2, band interpolation and Boltzmann transport (16 atoms, 10 bands, 192 irreducible k-points): 21 s on 4 vCPUs (AMD EPYC).", "Together these used 2.6 vCPU-hours."]}}